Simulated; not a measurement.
{"formula": "LaNiC2", "space_group": "Amm2", "property": "relaxed structure and ground state", "method": {"name": "r²SCAN", "program": "VASP 6.6.1", "in_general": "The crystal is relaxed with density functional theory in VASP, a plane-wave PAW code, using r²SCAN, a meta-GGA functional, with spin. DFT starts from a learned potential's guess (PET-MAD or PET-OMat) where that lies near the starting structure, and from the starting structure too where the guess goes far. A few collinear magnetic orders are tried wherever a moment survives, and the relaxation keeps the starting symmetry unless such an order lowers it. All this is at 0 K, for perfectly ordered crystals, without zero-point energy, spin–orbit coupling, a Hubbard U or long-range dispersion forces. VASP gives the energies, forces and stresses, and our own optimiser moves the atoms and the cell, with the stress corrected for the finite cutoff."}, "values": {"volume_Å3_per_atom": 13.9, "density_g_per_cm3": 6.62, "formation_energy_eV_per_atom": -0.341, "cohesive_energy_eV_per_atom": 6.29, "band_gap_eV": 0.0, "magnetic_order": "none"}, "structure": {"cell": {"a": 4.01, "b": 4.535, "c": 6.115}, "sites": [["La", "2a", 0, 0, 0], ["Ni", "2b", 0.5, 0, 0.3889], ["C", "4e", 0.5, 0.1496, 0.6987]], "relaxed_in": "r²SCAN", "starting_structure": "a calculated one from the Materials Project", "before_relaxation": {"space_group": "Amm2", "cell": {"a": 3.997, "b": 4.539, "c": 6.119}, "sites": [["La", "2a", 0, 0, 0], ["Ni", "2b", 0.5, 0, 0.389], ["C", "4e", 0.5, 0.1496, 0.6991]]}}, "notes_on_the_results": {"notes": ["Relaxed LaNiC₂: space group Amm2, 4 atoms in the primitive cell, 13.90 Å³ per atom, 6.62 g/cm³", "Neighbours: La has 8 C (4 at 2.81 and 4 at 2.83 Å), 6 Ni (4 at 3.10 and 2 at 3.11 Å) and 4 La at 3.81 Å. Ni has 4 C (2 at 1.97 and 2 at 2.01 Å) and 6 La (4 at 3.10 and 2 at 3.11 Å). C has 1 C at 1.36 Å, 2 Ni at 1.97 and 2.01 Å and 4 La (2 at 2.81 and 2 at 2.83 Å). The shortest Ni–Ni distance is 3.81 Å.", "Formation energy: −0.341 eV per atom, from double hcp La (space group P6_3/mmc), ferromagnetic fcc Ni (space group Fm-3m) and graphite (space group P6_3/mmc).", "Magnetism: no moments. No lower state came from starting with parallel or opposed spins.", "Band gap (r²SCAN): none, so it is a metal. The density of states at the Fermi level, averaged over about 0.1 eV, is 0.51 per eV per atom."]}, "run_times": {"this_calculation": ["VASP, r²SCAN single point, 11 runs (light settings): from 97 s (4 atoms, 105 k-points, spin-polarised) to 23 min (8 atoms, 240 k-points, spin-polarised) on 4 vCPUs (AMD EPYC), summing to 81 min.", "The learned potential PET-OMat, finite-difference Hessian to precondition DFT's relaxation, 2 runs (4 atoms): 8 to 9 s each on 4 vCPUs (AMD EPYC).", "VASP, r²SCAN relaxation (4 atoms, 384 k-points, 3 steps): 6.5 min on 4 vCPUs (AMD EPYC).", "VASP, r²SCAN relaxation (4 atoms, 2,016 k-points, 2 steps): 10 min on 16 vCPUs (Intel Xeon).", "VASP, r²SCAN single point with band energies (4 atoms, 800 k-points, bands at 332 k-points): 3.8 min on 16 vCPUs (AMD EPYC).", "Together these used 9.5 vCPU-hours."]}}